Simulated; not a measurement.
{"formula": "YSc12Zr5", "space_group": "C2/m", "property": "plasma frequency and Fermi velocity", "method": {"name": "r²SCAN", "program": "The DFT code and BoltzTraP2 26.3.1", "known_error": "In our tests on 28 metals, its plasma frequencies missed the measured ones by 13% in the median and were mostly too high, most of all in the magnets Fe and FeSn, at 1.7 and 2.6 times the measured."}, "notes": ["BoltzTraP2 interpolated the bands from 2913 irreducible k-points. The sums over the Fermi surface are at 300 K, without spin–orbit coupling. The plasma frequency is Drude's, unscreened. All electrons are taken to have one mean free path λ, which isn't calculated. Correlations that make electrons heavier are left out.", "These are the figures of the magnetic order that is given, and can change much with that order."], "caution": "The crystal's structure or ground state is in some doubt; see the notes after the results.", "structure": {"cell": {"a": 5.687, "b": 9.851, "c": 16.09, "beta": 96.77}, "sites": [["Y", "2a", 0, 0, 0], ["Sc", "4i", 0.2206, 0, 0.6601], ["Sc", "4i", 0.396, 0, 0.1678], ["Sc", "8j", 0.1139, 0.17, 0.8322], ["Sc", "8j", 0.2198, 0.333, 0.6602], ["Zr", "2d", 0, 0.5, 0.5], ["Zr", "4g", 0, 0.3334, 0], ["Zr", "4h", 0, 0.1668, 0.5]], "relaxed_in": "r²SCAN", "starting_structure": "a calculated one from the Alexandria database"}, "values": {"plasma_frequency_eV": 2.14, "rms_fermi_velocity_1e5_m_per_s": 2.05, "resistivity_times_mean_free_path_1e-16_ohm_m2": 25.1, "lowest_plasma_frequency_eV": 1.12, "highest_plasma_frequency_eV": 2.49, "resistivity_times_mean_free_path_along_best_axis_1e-16_ohm_m2": 18.5, "resistivity_times_mean_free_path_along_worst_axis_1e-16_ohm_m2": 86.7, "spin_polarisation_of_current_percent": 1}, "ground_state": {"method": "r²SCAN", "program": "dft", "energy_above_hull_meV_per_atom": 66, "magnetic_order": "ferrimagnetic", "kind_of_order_is_decided_in_this_method": false}, "notes_on_the_results": {"notes": ["The plasma frequency is 2.49 eV along a, 2.49 along b and 1.12 normal to the ab plane, with a root mean square of 2.14.", "The resistivity times λ is 18.5 × 10⁻¹⁶ Ω m² along a, 18.5 along b and 86.7 normal to the ab plane, with a harmonic mean of 25.1.", "The mean plasma frequency is 1.52 eV for the majority spin and 1.50 eV for the minority spin, which add in squares. In these sums the two spins have 0.49 and 0.54 states per eV and atom, with root-mean-square velocities of 2.12 and 2.00 × 10⁵ m/s. With one relaxation time, the current's spin polarisation is 1%, in favour of the majority spin.", "The remaining notes are on the crystal's structure and ground state.", "The magnetic order is undecided, since the lowest states are too close to rank with confidence. DFT often gives a metal weak moments that the real one lacks, so this one's may not be real.", "In its magnetic order, a distortion shifts atoms by up to 0.01 Å, which is averaged out in the structure that is given."]}, "run_times": {"this_property": ["r²SCAN single point with band energies, 16 runs (18 atoms, 225 k-points, spin-polarised): from 2.4 min (bands at 57 k-points) to 7.7 min (bands at 486 k-points) on 16 vCPUs, summing to 83 min.", "BoltzTraP2, band interpolation and Boltzmann transport, 5 runs (18 atoms): from 5 s (30 bands, 57 irreducible k-points) to 48 s (31 bands, 2,913 irreducible k-points) on 4 vCPUs, summing to 76 s.", "Together these used 22 vCPU-hours."]}}